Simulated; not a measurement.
{"formula": "BaSr2MgSi2O8", "space_group": "P-3m1", "property": "point defect", "of": {"defect": "Li on Mg's site"}, "method": {"name": "DD-RSH-CAM supercell at one k-point, with the atoms held where r²SCAN left them after a search in PBEsol, and corrected for its size", "program": "VASP 6.6.1, with our DFT code for the band gap and the permittivities, and pydefect 0.10.1 for the correction", "known_error": "Four deep acceptors' levels were 0.4 to 1.2 eV deeper than measured."}, "notes": ["Charges from +1 to −1 were calculated, in a supercell of 84 atoms whose images lie 9.5 Å apart. There, at one mean-value k-point, away from Γ, VASP relaxed nine defect structures with PBEsol, and then, with r²SCAN, the best at each charge that the defect held. A relaxation stops, often at its first step in the second functional, once it is predicted to gain under 4 meV more in the first or 8 meV in the second, and that gain is counted. One that runs out of steps may have up to 50 meV left. The size correction (after Kumagai and Oba) uses a static permittivity of 9.8 to 18.4 by axis.", "Only the nearest neighbours are listed, so longer bonds may be left out.", "In our tests on nine oxides of Zn, Cd or main-group metals, DD-RSH-CAM's gap was always wider than the measured one, by 0.7 eV on average. So this gap may be too wide, and levels may lie nearer one edge or both than is given.", "The remaining notes are on the crystal's structure and ground state.", "The gap in r²SCAN is typically 20 to 30% too narrow, by our tests."], "caution": "Some of these results are doubtful; see the notes after them.", "values": {"host_band_gap_eV": 8.55, "stable_charges": null, "transition_levels": [{"charges": "0/-1", "above_valence_band_eV": null, "below_conduction_band_eV": null}]}, "structure": {"cell": {"a": 5.495, "c": 7.02}, "sites": [["Ba", "1a", 0, 0, 0], ["Sr", "2d", "1/3", "2/3", 0.3381], ["Mg", "1b", 0, 0, 0.5], ["Si", "2d", "1/3", "2/3", 0.7706], ["O", "2d", "1/3", "2/3", 0.9988], ["O", "6i", 0.1751, 0.8249, 0.6771]], "relaxed_in": "r²SCAN", "starting_structure": "a calculated one from the Materials Project"}, "ground_state": {"method": "r²SCAN", "program": "our DFT code", "energy_above_hull_meV_per_atom": 0, "magnetic_order": "none"}, "notes_on_the_results": {"notes": ["VASP then ran DD-RSH-CAM on three of the defect's structures and on the perfect cell, with the atoms held. Those are the states that were stable in r²SCAN or might become so, and the hybrid hasn't tested any other charge. The valence-band top is the perfect cell's highest level, moved by r²SCAN's step from its k-point to the true top, and the gap of 8.6 eV is DD-RSH-CAM's by our DFT code. DD-RSH-CAM's share of exact exchange falls from 100% at short range to 32% at long range, which is the inverse of the crystal's electronic permittivity, and is half way between at 0.3 Å.", "The study in r²SCAN has these doubts. A hole traps itself beside it by 0.97 eV, and in the perfect crystal by 0.92 eV, so the defect hardly binds it, and the energy and levels at a charge of 0 aren't counted. The hybrid ran only on its structures, so a level beside a charge of 0 isn't settled here either.", "As the Fermi level rises through the gap, the defect's charge seems to go from 0 to −1. (0/−1) isn't settled, and came out 1.62 eV above the valence-band top and 6.93 eV below the conduction-band bottom. No positive state was found to be stable in the gap (but no starting structure put a second hole into the first one's distortion).", "Counting from the valence-band top, the study from r²SCAN's energies, in HSE06's gap of 6.7 eV, has (0/−1) at 0.97 eV. That puts (0/−1) 5.69 eV below HSE06's conduction-band bottom. That study's energy at a charge of 0 isn't plain r²SCAN's, whose self-interaction tends to spread a carrier. The trapped hole's energy is taken from its orbital, as calculated in the same structure without that carrier. Not all of that study's levels are settled.", "At a charge of −1, it has 6 O at 2.11 to 2.16 Å, where Mg had 6 O at 2.08 Å. At a charge of 0, with one unpaired electron and 92% of the atoms' spin on two O, it has 6 O at 2.03 to 2.32 Å, where Mg had 6 O at 2.08 Å.", "At a charge of 0, DD-RSH-CAM leaves a force of 1.0 eV/Å, net of any in the perfect cell, on an atom, so that state might gain up to some tenths of an eV by relaxing. With self-interaction taken out, the study in r²SCAN traps a hole 0.97 eV from the valence-band top, at a charge of 0. Methods can differ by half an eV or more on such a carrier, even on one structure."]}, "run_times": {"this_property": ["Our DFT code, r²SCAN DFPT permittivity and Born charges with their ground state (14 atoms, 72 k-points, further k-points of its own for the field's response): 10 s on 16 vCPUs (AMD EPYC).", "Our DFT code, RPA@r²SCAN dielectric matrix at one q-point with its ground state (14 atoms, 9 k-points, 766 empty bands, 150 eV screening cutoff): 14 s on 16 vCPUs (AMD EPYC).", "Our DFT code, DD-RSH-CAM single point (14 atoms, 36 k-points): 18 s on 16 vCPUs (AMD EPYC).", "Our DFT code, r²SCAN single point (14 atoms, 72 k-points): 6 s on 4 vCPUs (AMD EPYC).", "Our DFT code, HSE06 single point (14 atoms, 36 k-points): 16 s on 16 vCPUs (AMD EPYC).", "Our DFT code, r²SCAN single point with band energies (14 atoms, 108 k-points, bands at 4 k-points): 10 s on 4 vCPUs (AMD EPYC).", "Our DFT code, r²SCAN DFPT Γ-point phonons, permittivity and Born charges with their ground state (14 atoms, 72 k-points, further k-points of its own for the field's response): 21 s on 16 vCPUs (AMD EPYC).", "pydefect, finite-size charge corrections, 14 runs: 2 to 4 s each on 4 vCPUs, summing to 31 s.", "Its runs, timed or not, include those on the perfect crystal, and the semilocal search for the defect's structures."]}}